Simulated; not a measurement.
{"fragment": "CH2CH2OH", "formula": "C2H5O", "covered_by": "F*, 12 in the cell, or 10.7 a nm²", "face": "Mo(110)", "about": "Part of a network of reactions for the thermal atomic layer deposition of Mo on itself. The slab was cut from the crystal at rev-vdW-DF2's lattice (a = 3.149 Å), and is 6.7 Å thick, with its lowest 50% of atoms held. In rev-vdW-DF2's tests of this slab with Cl, CO and an adatom, a finer k-mesh than the energies' moved an energy of adsorption by up to 0.03 eV (1.5%), a wider cell (where the site was the same) by 0.02 eV (0.8%), and more held layers by 0.02 eV (0.9%), where the percentages are of those energies' mean size. ", "method": "Plane-wave PAW DFT in our DFT code. rev-vdW-DF2 made the structures and vibrations, from starts that learned potentials proposed, and r²SCAN+rVV10, optB88-vdW and RPBE are single points on those structures. optB88-vdW is close kin to rev-vdW-DF2, so their agreement shows little. RPBE has no dispersion, so it binds large fragments too weakly, to the slab and to each other. A star marks what is adsorbed. Energies are electronic, with no zero-point energy unless they say so. PET-MAD ran with D3 dispersion. The slab is Mo64, with its lowest 32 atoms held, in a cell of 1.12 nm² by 22.5 Å, with a dipole correction. Its k-mesh is 2×2 shifted for structures and 3×3 for energies, which are extrapolated from a Gaussian smearing of 0.2 eV. Each energy had a search for lower electronic states. rev-vdW-DF2's also tested for a magnet, and the other methods have spin only where it found one. In a bond or a structure the slab's atoms are marked (s) and the layer's (l), and z is from the slab's highest atom under the layer alone. Atoms count as bonded within 1.22 times the sum of their covalent radii plus 0.1 Å, and hollows of different stacking aren't told apart. Wavenumbers are with the slab held still, so by the reduced mass the stretch of a bond to one of its atoms is too low, by up to about half where that atom is much the lighter. The layer is held still too, so the stretch of a heavy atom's bond to one of its light atoms can be several times too low. The layer's copies are spectators, and whatever the equation names is added to them. Every structure has that same count, which stay whole on the slab but are arranged anew, and its energy is taken against the layer alone, as its own search arranged it, which needn't be the lowest way. What is added can squeeze the spectators into the rest of a small cell, which can cost more than on a wide face at this coverage. Only a metal atom that is added, bare or in a complex, may bond to spectators, and not if one of its ligands is their like. Any other bond to one counts as another species, and so as another step. Whether such a layer would form, or last at a process's temperature, isn't tested here.", "the_layer_alone_in_rev-vdW-DF2": {"copies_by_their_bonds": {"F to 3 Mo": 8, "F to 2 Mo": 4}}, "known_errors": ["Against 9 binding energies of H, O and small molecules on Ru, Rh and Ir, derived from measurements, the mean absolute error was 0.33 eV (29% of the mean size) in rev-vdW-DF2, 0.49 (43%) in r²SCAN+rVV10, 0.33 (29%) in optB88-vdW and 0.29 (25%) in RPBE. In rev-vdW-DF2, all of them were too strong. RPBE's error is mostly that of NH₃ and two alkanes, which it binds too weakly or not at all. In rev-vdW-DF2, 7 differences between them of over 0.2 eV (0.61 on average) were 25% off, and 100% had the right sign. So rev-vdW-DF2 missed our pass mark (0.2 eV and 25%, with differences under 50% off and 85% right in sign). Trends between faces are barely tested. No measured case had a halogen, a precursor or a large ligand, or was on Mo or a compound.", "That check is of clean faces. Among spectators only two values were checked, water's binding among O on Ru and CO's barrier to burning among O on Rh (with 0.44 of a layer, against the measured 0.5), and the mean absolute error was 0.18 eV (20% of the mean size) in rev-vdW-DF2, 0.33 (37%) in r²SCAN+rVV10, 0.18 (21%) in optB88-vdW and 0.27 (30%) in RPBE. These are too few for a pass.", "A lower arrangement may exist. A fragment that is no step's reactant has seldom had such a start.", "Of 161 random states and tops on covered faces, a search twice as long from another seed found one lower by over 0.1 eV for 29 (18%), by 1.12 eV at most, and only a higher one for 25. It found one for 1 of the 2 that had none.", "In 14 random cases with no spin in the narrower cells, VASP's r²SCAN+rVV10 gave the saddles' heights over their two ends within 0.008 eV of this program's on average (1.0% of their mean size), and 0.04 eV at worst."], "search": "The learned potential PET-MAD relaxed 72 starts, and then 32 changes to the lowest. One more had DFT's state on the clean face, held while the spectators settled. Some were set aside, as it broke up (8 starts); it bonded to a spectator (4 starts). Another learned potential relaxed the lowest again. DFT relaxed 6 of the proposed structures.", "reaction": "2 CH4(g) + H2O(g) → CH2CH2OH* + 2.5 H2(g)", "its_energy_eV": {"covered": {"rev-vdW-DF2": 0.87, "r²SCAN+rVV10": 1.03, "optB88-vdW": 0.86, "RPBE": 2.19, "range": "1.33 eV, 107% of their mean size (0.17 eV without RPBE)", "signs": "agree"}, "clean": {"rev-vdW-DF2": 0.9, "r²SCAN+rVV10": 0.91, "optB88-vdW": 0.89, "RPBE": 2.19}}, "rise_from_the_clean_face_eV": {"rev-vdW-DF2": -0.03, "r²SCAN+rVV10": 0.12, "optB88-vdW": -0.03, "RPBE": 0.0, "range": "0.15 eV, of values near zero (0.15 eV without RPBE)", "signs": "too near zero to tell"}, "in_rev-vdW-DF2": {"bonded": "C to 2 Mo; O to 1 Mo", "bonded_on_the_clean_face": "C to 2 Mo; H to 1 Mo; O to 2 Mo", "bonds_to_the_slab_Å": {"C1–Mo(s)": [2.33, 2.41], "O7–Mo(s)": [2.17]}, "own_bonds_Å": {"C1–H2": 1.1, "C1–H3": 1.11, "C1–C4": 1.52, "C4–H5": 1.1, "C4–H6": 1.1, "C4–O7": 1.47, "O7–H8": 0.99}, "bader_charge_e": -0.26, "bader_charges_e": {"C1": -0.39, "H2": 0.08, "H3": 0.02, "C4": 0.43, "H5": 0.04, "H6": 0.06, "O7": -1.11, "H8": 0.62}, "work_function_eV": {"the_layer_alone": 5.59, "with_it": 5.17}, "wavenumbers_cm-1": "120 149 202 274 320 356 456 530 623 864 899 985 1090 1124 1202 1272 1339 1359 1442 2836 2945 2961 3001 3422", "to_the_nearest_spectators_Å": ["H8–F(l) 1.78", "H3–F(l) 2.33", "H3–F(l) 2.37"], "structure_Å": "C1 0.00 0.00 1.97; H2 0.50 0.88 2.41; H3 0.75 -0.80 2.16; C4 -1.26 -0.29 2.76; H5 -1.06 -0.77 3.73; H6 -1.84 0.63 2.94; O7 -2.16 -1.19 2.03; H8 -2.27 -2.09 2.43; Mo(s) -0.42 1.20 0.02; Mo(s) 0.47 -1.20 -0.07; Mo(s) -2.21 -1.20 -0.14; F(l) -2.69 -3.68 1.75; F(l) 0.30 -2.94 1.35; F(l) 2.93 -0.02 1.62"}, "run_times": ["a search for a fragment's layers with the learned potential PET-MAD (90 atoms): 5,253 s on 16 vCPUs (AMD EPYC).", "anneals by molecular dynamics, and relaxations with a learned potential, and not DFT (76 atoms): 202 s on one shared H100.", "relaxations with a learned potential, and not DFT, 2 runs (76 to 84 atoms): 2 s each on one shared H100.", "rev-vdW-DF2 relaxation of a slab in our DFT code, 11 runs (76 to 84 atoms): 44 to 813 s each on 16 vCPUs (AMD EPYC, Intel Xeon).", "rev-vdW-DF2 single point on a slab in our DFT code, with a search for lower electronic states, 3 runs (76 to 84 atoms): 23 to 338 s each on 16 vCPUs (AMD EPYC).", "a search for a fragment's poses with the learned potential PET-MAD (72 atoms): 413 s on 16 vCPUs (AMD EPYC).", "a search for a fragment's poses among spectators with the learned potential PET-MAD (84 atoms): 300 s on 16 vCPUs (AMD EPYC).", "a search for spectators' places around a held fragment with the learned potential PET-MAD (84 atoms): 112 s on 16 vCPUs (AMD EPYC).", "r²SCAN+rVV10 single point on a slab in our DFT code, with a search for lower electronic states, 2 runs (76 to 84 atoms): 183 to 521 s each on 16 vCPUs (Intel Xeon).", "optB88-vdW single point on a slab in our DFT code, with a search for lower electronic states, 2 runs (76 to 84 atoms): 45 to 313 s each on 16 vCPUs (AMD EPYC, Intel Xeon).", "RPBE single point on a slab in our DFT code, with a search for lower electronic states, 2 runs (76 to 84 atoms): 31 to 45 s each on 16 vCPUs (AMD EPYC).", "rev-vdW-DF2 force constants of an adsorbate by finite differences in our DFT code, 2 runs (84 atoms): 566 to 574 s each on 16 vCPUs (Intel Xeon)."]}